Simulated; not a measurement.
{"formula": "Ag2MgAsS4", "space_group": "I-4", "property": "magnetic moments under pressure", "method": {"name": "r²SCAN, from cells of slightly less and more volume with the shape and atoms relaxed, at 0 K", "program": "dft", "known_error": "In our tests of r²SCAN on three strongly magnetic metals, the net moment's fall with pressure was within 12% of the measured one in two of them, but three times too small in YFe₂, and in 29 crystals whose d ln m/d ln V was 1 or more, another meta-GGA found no magnetic order in half, and typically differed by a factor of two in the rest."}, "caution": "Some of these results are doubtful; see the notes after them.", "values": {"log_moment_slope_with_log_volume": 5.1, "hydrostatic_bulk_modulus_GPa": 55.5}, "structure": {"cell": {"a": 5.811, "c": 10.971}, "sites": [["Ag", "2a", 0, 0, 0], ["Ag", "2c", 0, 0.5, 0.25], ["Mg", "2b", 0, 0, 0.5], ["As", "2d", 0, 0.5, 0.75], ["S", "8g", 0.2282, 0.2592, 0.6283]], "relaxed_in": "r²SCAN", "starting_structure": "a calculated one from the Alexandria database"}, "ground_state": {"method": "r²SCAN", "program": "dft", "energy_above_hull_meV_per_atom": 124, "magnetic_order": "ferromagnetic", "kind_of_order_is_decided_in_this_method": false}, "notes_on_the_results": {"notes": ["With 2% less and more volume (steps of 0.02 in ln V), and the shape and atoms relaxed, in the same magnetic order, the pressure changes by +1.16 and −1.06 GPa, which is a bulk modulus of 55.5 GPa. Each 1% of volume changes a by 0.22% and c by 0.55%.", "The integral of the spin density's size, which is 0.11 μB per atom, changes by −8.74% when squeezed and by +11.66% when stretched, so d ln m/d ln V is 5.10. The net moment changes by −0.064 and +0.086 μB per formula unit.", "In this method a strain lowers the structure's energy, so it is mechanically unstable, and these results are for it with its symmetry kept.", "The remaining notes are on the crystal's structure and ground state.", "The magnetic order is undecided, since no order with opposed spins was tried. DFT often gives a metal weak moments that the real one lacks, so this one's may not be real."]}, "run_times": {"this_property": ["r²SCAN relaxation in a fixed cell, 5 runs (8 atoms, 576 k-points, spin-polarised): from 42 s to 78 s (both of those: 3 steps) on 16 vCPUs (Intel Xeon), summing to 4.5 min."]}}